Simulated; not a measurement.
{"formula": "Mg6Ag5Ga", "space_group": "Cmmm", "property": "optical response and colour of a metal", "method": {"name": "r²SCAN", "program": "dft", "known_error": "In our tests on 21 metals, its reflectance near 633 nm missed the measured one by 4 percentage points in the median, but by 19 to 28 in copper, TiN and AuAl₂, and in an earlier test by 38 in VN."}, "notes": ["The spectrum is that of independent particles, without local fields or spin–orbit coupling. The free electrons' damping isn't calculated, but taken as 0.1 eV. The transitions between bands are smeared by 0.1 eV, and their lifetimes, which would smooth peaks and dips, are left out.", "A reflectance is a flat surface's at normal incidence, and the colour is that of its mirror reflection in daylight. They and ε are means over polarisations. The film is free-standing and has that mean ε, and the sunlight is AM1.5G. The sphere is far smaller than the wavelength, and a value for a range is a mean over photon energy.", "r²SCAN puts the filled d bands of Ag too high, so any transitions from them begin too low, in a true metal by some tenths of an eV.", "The lowest plasmon is taken as the first energy at which ε₁ rises through zero with an ε₂ under 2, or under 5 if that zero is sharp. The strongest peak of energy loss can lie far higher. Over 8 eV ε₁ often grazes zero, so the plasmon can be many eV wide, and another zero could have counted. Its energy hasn't been tested against measurement."], "values": {"unscreened_plasma_energy_of_free_electrons_eV": 6.87, "least_unscreened_plasma_energy_over_polarisations_eV": 6.48, "polarisation_of_plasmon_and_onset": "along a", "lowest_plasmon_eV": 8.96, "interband_onset_eV": null, "reflectance_percent": {"450 nm": 83, "550 nm": 81, "633 nm": 80, "650 nm": 80}, "permittivity_at_633_nm": {"ε1": -26, "ε2": 19}, "interband_ε2": {"0.5 eV": 105, "0.75 eV": 51, "1 eV": 31, "1.25 eV": 28, "1.5 eV": 32, "2 eV": 17, "3 eV": 4.1, "5 eV": 2.2}, "plasmonic_quality_−ε1/ε2_at_633_nm": 1.3, "colour_CIELAB": {"L*": 92, "a*": 0, "b*": -1, "C*": 1}, "sunlight_absorbed_by_an_opaque_piece_percent": 18, "daylight_through_a_10_nm_film_percent": 21, "width_of_hyperbolic_range_eV": 0.0, "absorption_of_a_small_sphere_in_water_um2_per_um3": {"400 to 700 nm": 9.2, "700 to 1350 nm": 2.6}, "mean_interband_ε2_from_800_to_2500_nm": 42}, "structure": {"cell": {"a": 4.667, "b": 14.031, "c": 6.629}, "sites": [["Mg", "4k", 0, 0, 0.2502], ["Mg", "8n", 0, 0.3327, 0.2485], ["Ag", "2b", 0.5, 0, 0], ["Ag", "4i", 0, 0.1648, 0], ["Ag", "4j", 0, 0.1686, 0.5], ["Ga", "2c", 0.5, 0, 0.5]], "relaxed_in": "r²SCAN", "starting_structure": "a calculated one from the Alexandria database"}, "ground_state": {"method": "r²SCAN", "program": "dft", "energy_above_hull_meV_per_atom": 7, "magnetic_order": "none"}, "notes_on_the_results": {"notes": ["The free electrons' plasma energy is 6.87 eV (7.2 along a, 6.5 along b and 6.9 along c). The plasmon is given for light polarised along a, where the crystal conducts best. With the transitions between bands, the lowest plasmon lies at 8.96 eV, where that polarisation's ε₁ rises through zero and ε₂, with the free electrons' part, is 1.1.", "For light polarised along a, the ε₂ of the transitions between bands is already over 1 at 0.3 eV, the lowest energy that is looked at, so no onset is given. A clear window, in which it stays under 1 just above the plasmon, is looked for only where the plasmon lies under 5 eV.", "Between 0.5 and 5 eV, a small sphere of it in water absorbs with its most prominent peak at 4.97 eV, where its cross-section for each volume is 228 μm² per μm³ and ε is −3.1 + 2.0i. The sphere's plasmon needs ε₁ near −3.5 and a small ε₂."]}, "run_times": {"this_property": ["r²SCAN single point with independent-particle optics (12 atoms, 270 k-points, 135-point k-mesh for the optics, 150 bands, k·p interpolation between the k-points): 1.8 min on 4 vCPUs (AMD EPYC)."]}}